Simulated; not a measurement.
{"series": "on α-cristobalite SiO₂(101) with 4.9 single silanols per nm²: first GaL₃ binds at O–H and loses L as HL; and in this step O₃ enters the grafted atom's bond to L", "what_changes": "the ligand L", "about": "These values are gathered from the members' own records, and the series may have further members that aren't given here. A pair of members is compared in the methods that have both. The methods disagree on it if two put it in opposite orders, each by more than any stated margin, and it's otherwise too close to tell if one is within that margin. Signs are counted likewise. A percentage is null where the mean size is within the margin. Agreement between methods doesn't show that they're right.", "quantities": [{"quantity": "the barrier from the lowest earlier minimum on the surface to the saddle, in eV", "methods_and_checks": ["Plane-wave PAW DFT on slabs in the DFT code, with no zero-point terms. A learned potential proposed the structures, r²SCAN+rVV10 converged them, and any other method is a single point on those. This sort of step hasn't been checked against measurements. Where 17 of our saddles' energies from the gas were set against experiments, mostly for small molecules on silicon and metals, r²SCAN+rVV10 was off by 0.38 eV on average (70% of their mean size), and too low in 16. On the same structures the error was 0.30 eV (55%) in rev-vdW-DF2, 0.28 eV (51%) in RPBE. RPBE has no dispersion term, so can put a state that dispersion binds, as it does a large adsorbed molecule, far too high. The methods' agreement is therefore also counted without it."], "members": [{"member": "Et", "note": "Its own record lists a doubt. Its path starts with one bond already parted, for which no saddle was located.", "r²SCAN+rVV10": 0.03, "HSE06-D3(BJ)": 0.06, "rev-vdW-DF2": 0.0, "RPBE": 0.05, "ωB97M-V": 0.05}, {"member": "Me", "note": "Its own record lists a doubt. Its path starts with one bond already parted, for which no saddle was located. Its saddle is very loose, or another motion's. The program warned of one of its states in rev-vdW-DF2 and RPBE.", "r²SCAN+rVV10": 0.02, "HSE06-D3(BJ)": 0.03, "rev-vdW-DF2": 0.0, "RPBE": 0.01, "ωB97M-V": 0.03}], "agreement": {"margin": 0.03, "all methods but RPBE": {"on_each_member's_sign": {"agree": 0, "disagree": 0, "too_close_to_tell": 2}, "on_each_pair's_order": {"agree": 0, "disagree": 0, "too_close_to_tell": 1}}, "all methods": {"on_each_member's_sign": {"agree": 0, "disagree": 0, "too_close_to_tell": 2}, "on_each_pair's_order": {"agree": 0, "disagree": 0, "too_close_to_tell": 1}}, "HSE06-D3(BJ) against r²SCAN+rVV10": {"on_each_member's_sign": {"agree": 0, "disagree": 0, "too_close_to_tell": 2}, "on_each_pair's_order": {"agree": 0, "disagree": 0, "too_close_to_tell": 1}, "mean_difference": 0.02, "mean_absolute_difference_as_percent_of_the_mean_size": null, "mean_absolute_difference_in_changes_between_members_as_percent_of_their_mean_size": null}, "rev-vdW-DF2 against r²SCAN+rVV10": {"on_each_member's_sign": {"agree": 0, "disagree": 0, "too_close_to_tell": 2}, "on_each_pair's_order": {"agree": 0, "disagree": 0, "too_close_to_tell": 1}, "mean_difference": -0.025, "mean_absolute_difference_as_percent_of_the_mean_size": null, "mean_absolute_difference_in_changes_between_members_as_percent_of_their_mean_size": null}, "ωB97M-V against r²SCAN+rVV10": {"on_each_member's_sign": {"agree": 0, "disagree": 0, "too_close_to_tell": 2}, "on_each_pair's_order": {"agree": 0, "disagree": 0, "too_close_to_tell": 1}, "mean_difference": 0.015, "mean_absolute_difference_as_percent_of_the_mean_size": null, "mean_absolute_difference_in_changes_between_members_as_percent_of_their_mean_size": null}, "RPBE against r²SCAN+rVV10": {"on_each_member's_sign": {"agree": 0, "disagree": 0, "too_close_to_tell": 2}, "on_each_pair's_order": {"agree": 0, "disagree": 0, "too_close_to_tell": 1}, "mean_difference": 0.005, "mean_absolute_difference_as_percent_of_the_mean_size": null, "mean_absolute_difference_in_changes_between_members_as_percent_of_their_mean_size": null}}}, {"quantity": "the largest rise on the whole way from the reactants to the products, any desorption included, in eV", "methods_and_checks": ["Plane-wave PAW DFT on slabs in the DFT code, with no zero-point terms. A learned potential proposed the structures, r²SCAN+rVV10 converged them, and any other method is a single point on those. This sort of step hasn't been checked against measurements. Where 17 of our saddles' energies from the gas were set against experiments, mostly for small molecules on silicon and metals, r²SCAN+rVV10 was off by 0.38 eV on average (70% of their mean size), and too low in 16. On the same structures the error was 0.30 eV (55%) in rev-vdW-DF2, 0.28 eV (51%) in RPBE. RPBE has no dispersion term, so can put a state that dispersion binds, as it does a large adsorbed molecule, far too high. The methods' agreement is therefore also counted without it."], "members": [{"member": "Et", "note": "Its own record lists a doubt. Its path starts with one bond already parted, for which no saddle was located.", "r²SCAN+rVV10": 0.03, "HSE06-D3(BJ)": 0.06, "rev-vdW-DF2": 0.0, "RPBE": 0.05, "ωB97M-V": 0.05}, {"member": "Me", "note": "Its own record lists a doubt. Its path starts with one bond already parted, for which no saddle was located. Its saddle is very loose, or another motion's. The program warned of one of its states in rev-vdW-DF2 and RPBE.", "r²SCAN+rVV10": 0.02, "HSE06-D3(BJ)": 0.03, "rev-vdW-DF2": 0.0, "RPBE": 0.01, "ωB97M-V": 0.03}], "agreement": {"margin": 0.03, "all methods but RPBE": {"on_each_member's_sign": {"agree": 0, "disagree": 0, "too_close_to_tell": 2}, "on_each_pair's_order": {"agree": 0, "disagree": 0, "too_close_to_tell": 1}}, "all methods": {"on_each_member's_sign": {"agree": 0, "disagree": 0, "too_close_to_tell": 2}, "on_each_pair's_order": {"agree": 0, "disagree": 0, "too_close_to_tell": 1}}, "HSE06-D3(BJ) against r²SCAN+rVV10": {"on_each_member's_sign": {"agree": 0, "disagree": 0, "too_close_to_tell": 2}, "on_each_pair's_order": {"agree": 0, "disagree": 0, "too_close_to_tell": 1}, "mean_difference": 0.02, "mean_absolute_difference_as_percent_of_the_mean_size": null, "mean_absolute_difference_in_changes_between_members_as_percent_of_their_mean_size": null}, "rev-vdW-DF2 against r²SCAN+rVV10": {"on_each_member's_sign": {"agree": 0, "disagree": 0, "too_close_to_tell": 2}, "on_each_pair's_order": {"agree": 0, "disagree": 0, "too_close_to_tell": 1}, "mean_difference": -0.025, "mean_absolute_difference_as_percent_of_the_mean_size": null, "mean_absolute_difference_in_changes_between_members_as_percent_of_their_mean_size": null}, "ωB97M-V against r²SCAN+rVV10": {"on_each_member's_sign": {"agree": 0, "disagree": 0, "too_close_to_tell": 2}, "on_each_pair's_order": {"agree": 0, "disagree": 0, "too_close_to_tell": 1}, "mean_difference": 0.015, "mean_absolute_difference_as_percent_of_the_mean_size": null, "mean_absolute_difference_in_changes_between_members_as_percent_of_their_mean_size": null}, "RPBE against r²SCAN+rVV10": {"on_each_member's_sign": {"agree": 0, "disagree": 0, "too_close_to_tell": 2}, "on_each_pair's_order": {"agree": 0, "disagree": 0, "too_close_to_tell": 1}, "mean_difference": 0.005, "mean_absolute_difference_as_percent_of_the_mean_size": null, "mean_absolute_difference_in_changes_between_members_as_percent_of_their_mean_size": null}}}, {"quantity": "the saddle's energy from the gas, in eV", "methods_and_checks": ["Plane-wave PAW DFT on slabs in the DFT code, with no zero-point terms. A learned potential proposed the structures, r²SCAN+rVV10 converged them, and any other method is a single point on those. This sort of step hasn't been checked against measurements. Where 17 of our saddles' energies from the gas were set against experiments, mostly for small molecules on silicon and metals, r²SCAN+rVV10 was off by 0.38 eV on average (70% of their mean size), and too low in 16. On the same structures the error was 0.30 eV (55%) in rev-vdW-DF2, 0.28 eV (51%) in RPBE. RPBE has no dispersion term, so can put a state that dispersion binds, as it does a large adsorbed molecule, far too high. The methods' agreement is therefore also counted without it."], "members": [{"member": "Et", "note": "Its own record lists a doubt. Its path starts with one bond already parted, for which no saddle was located.", "r²SCAN+rVV10": -1.15, "HSE06-D3(BJ)": -0.79, "rev-vdW-DF2": -0.71, "RPBE": -0.32, "ωB97M-V": -0.81}, {"member": "Me", "note": "Its own record lists a doubt. Its path starts with one bond already parted, for which no saddle was located. Its saddle is very loose, or another motion's. The program warned of one of its states in rev-vdW-DF2 and RPBE.", "r²SCAN+rVV10": -0.73, "HSE06-D3(BJ)": -0.41, "rev-vdW-DF2": -0.3, "RPBE": 0.01, "ωB97M-V": -0.42}], "agreement": {"margin": 0.03, "all methods but RPBE": {"on_each_member's_sign": {"agree": 2, "disagree": 0}, "on_each_pair's_order": {"agree": 1, "disagree": 0}}, "all methods": {"on_each_member's_sign": {"agree": 1, "disagree": 0, "too_close_to_tell": 1}, "on_each_pair's_order": {"agree": 1, "disagree": 0}}, "HSE06-D3(BJ) against r²SCAN+rVV10": {"on_each_member's_sign": {"agree": 2, "disagree": 0}, "on_each_pair's_order": {"agree": 1, "disagree": 0}, "mean_difference": 0.34, "mean_absolute_difference_as_percent_of_the_mean_size": 36.2, "mean_absolute_difference_in_changes_between_members_as_percent_of_their_mean_size": 9.5}, "rev-vdW-DF2 against r²SCAN+rVV10": {"on_each_member's_sign": {"agree": 2, "disagree": 0}, "on_each_pair's_order": {"agree": 1, "disagree": 0}, "mean_difference": 0.435, "mean_absolute_difference_as_percent_of_the_mean_size": 46.3, "mean_absolute_difference_in_changes_between_members_as_percent_of_their_mean_size": 2.4}, "ωB97M-V against r²SCAN+rVV10": {"on_each_member's_sign": {"agree": 2, "disagree": 0}, "on_each_pair's_order": {"agree": 1, "disagree": 0}, "mean_difference": 0.325, "mean_absolute_difference_as_percent_of_the_mean_size": 34.6, "mean_absolute_difference_in_changes_between_members_as_percent_of_their_mean_size": 7.1}, "RPBE against r²SCAN+rVV10": {"on_each_member's_sign": {"agree": 1, "disagree": 0, "too_close_to_tell": 1}, "on_each_pair's_order": {"agree": 1, "disagree": 0}, "mean_difference": 0.785, "mean_absolute_difference_as_percent_of_the_mean_size": 83.5, "mean_absolute_difference_in_changes_between_members_as_percent_of_their_mean_size": 21.4}}}, {"quantity": "the reaction energy, in eV", "methods_and_checks": ["Plane-wave PAW DFT on slabs in the DFT code, with no zero-point terms. A learned potential proposed the structures, r²SCAN+rVV10 converged them, and any other method is a single point on those. This sort of step hasn't been checked against measurements. Where 17 of our saddles' energies from the gas were set against experiments, mostly for small molecules on silicon and metals, r²SCAN+rVV10 was off by 0.38 eV on average (70% of their mean size), and too low in 16. On the same structures the error was 0.30 eV (55%) in rev-vdW-DF2, 0.28 eV (51%) in RPBE. RPBE has no dispersion term, so can put a state that dispersion binds, as it does a large adsorbed molecule, far too high. The methods' agreement is therefore also counted without it."], "members": [{"member": "Et", "note": "Its own record lists a doubt. In RPBE another of its products lies lower.", "r²SCAN+rVV10": -3.45, "HSE06-D3(BJ)": -3.39, "rev-vdW-DF2": -3.11, "RPBE": -2.47, "ωB97M-V": -3.6}, {"member": "Me", "note": "Its own record lists a doubt. In RPBE another of its products lies lower.", "r²SCAN+rVV10": -3.12, "HSE06-D3(BJ)": -3.09, "rev-vdW-DF2": -2.82, "RPBE": -2.17, "ωB97M-V": -3.3}], "agreement": {"margin": 0.03, "all methods but RPBE": {"on_each_member's_sign": {"agree": 2, "disagree": 0}, "on_each_pair's_order": {"agree": 1, "disagree": 0}}, "all methods": {"on_each_member's_sign": {"agree": 2, "disagree": 0}, "on_each_pair's_order": {"agree": 1, "disagree": 0}}, "HSE06-D3(BJ) against r²SCAN+rVV10": {"on_each_member's_sign": {"agree": 2, "disagree": 0}, "on_each_pair's_order": {"agree": 1, "disagree": 0}, "mean_difference": 0.045, "mean_absolute_difference_as_percent_of_the_mean_size": 1.4, "mean_absolute_difference_in_changes_between_members_as_percent_of_their_mean_size": 9.1}, "rev-vdW-DF2 against r²SCAN+rVV10": {"on_each_member's_sign": {"agree": 2, "disagree": 0}, "on_each_pair's_order": {"agree": 1, "disagree": 0}, "mean_difference": 0.32, "mean_absolute_difference_as_percent_of_the_mean_size": 9.7, "mean_absolute_difference_in_changes_between_members_as_percent_of_their_mean_size": 12.1}, "ωB97M-V against r²SCAN+rVV10": {"on_each_member's_sign": {"agree": 2, "disagree": 0}, "on_each_pair's_order": {"agree": 1, "disagree": 0}, "mean_difference": -0.165, "mean_absolute_difference_as_percent_of_the_mean_size": 5.0, "mean_absolute_difference_in_changes_between_members_as_percent_of_their_mean_size": 9.1}, "RPBE against r²SCAN+rVV10": {"on_each_member's_sign": {"agree": 2, "disagree": 0}, "on_each_pair's_order": {"agree": 1, "disagree": 0}, "mean_difference": 0.965, "mean_absolute_difference_as_percent_of_the_mean_size": 29.4, "mean_absolute_difference_in_changes_between_members_as_percent_of_their_mean_size": 9.1}}}]}